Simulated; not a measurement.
{"formula": "Am4Pd3Au", "space_group": "Pmm2", "property": "orbital make-up of the electronic states", "method": {"name": "r²SCAN, with Löwdin's projections of the states", "program": "our DFT code", "known_error": "In our tests on 61 crystals, our DFT code and VASP agreed within 0.05 eV on a centre and 1 point on a share nine times in ten, but another choice of orbitals often changes a share by 10 to 60% of itself, and typically moves a centre by 0.1 eV, or by 0.3 for an early metal's d and 0.7 for a metal's p."}, "notes": ["Our DFT code projects the states on free atoms' orbitals, made orthogonal by Löwdin's method, and our own script averages over energy, so counts and shares are approximate.", "A shell's centre is the mean energy of the middle 80% of its filled states, over all its element's atoms, and its marks are the means around their 10% and 90% points. Its count includes its share of the bonds, so a formally empty shell has one too.", "Energies are from the Fermi level, and states are counted down to −12 eV, or −17 for Am 6d. A shell may have gaps between its marks, so its centre is a mean and needn't be a level. Weight in a distant band can pull a mark far out, and the centre too.", "In reality the 5f states of Am are much changed by spin–orbit coupling and by correlation, which are left out, so their figures are only a rough guide.", "Densities of states are of both spins, and are converged to about 5%, except beside narrow peaks and in dips. Those at the Fermi level are averaged over about 0.1 eV, so beside a steep edge they take in its tail.", "The rest of the states lies in shells that aren't named, such as most elements' outer s, or in no orbital, as between the atoms. Most metals' empty p shells aren't projected on, so their neighbours' counts and shares take in part of that weight.", "The d shell of Am is wide enough to take in part of the neighbours' states, so its weight in the filled states and at the Fermi level can be too high.", "These states are calculated without spin–orbit coupling, which would split Au 5d.", "The remaining notes are on the crystal's structure and ground state.", "One compound that might be among its lowest competing phases, Am₁₀Pd₂₁ (structure by analogy, space group C2/m, with 62 atoms in its primitive cell), went uncalculated, so the energy above the hull may be too low.", "Nearly all the compounds of Am from which the hull is built are copies of like elements' compounds, so a missing competing phase is likelier than usual.", "A partly filled 5f shell has several states in r²SCAN, and a calculation can end in one that is up to 0.1 eV per atom above the lowest, with another gap and another ranking of the magnetic orders. In our tests, r²SCAN's volumes for metals with moments on americium ran from 4 to 15% too large. In our tests against measurement, r²SCAN bound trivalent americium too weakly, by about 0.8 eV for each Am atom, and tetravalent by 0.4. So it can make americium divalent where it really isn't.", "The ground state's moments on americium are the spins alone, without the orbital moments that spin–orbit coupling brings. In trivalent americium, the usual kind, the orbital moment cancels the spin, so americium may really have no moment.", "DFT can miss strong correlation in the 5f bands of americium, so the real states at the Fermi level may be quite different.", "r²SCAN can give a metal moments that are too large, or that the real one lacks, and can choose the wrong order."], "caution": "The crystal's structure or ground state is in some doubt; see the notes after the results.", "structure": {"cell": {"a": 4.04, "b": 4.398, "c": 11.067}, "sites": [["Am", "1a", 0, 0, 0], ["Am", "1b", 0, 0.5, 0.2912], ["Am", "1c", 0.5, 0, 0.5051], ["Am", "1d", 0.5, 0.5, 0.781], ["Pd", "1a", 0, 0, 0.7252], ["Pd", "1b", 0, 0.5, 0.5645], ["Pd", "1c", 0.5, 0, 0.2285], ["Au", "1d", 0.5, 0.5, 0.0669]], "relaxed_in": "r²SCAN", "starting_structure": "a guess, made by putting other elements into another crystal's structure, with its cell estimated from like compounds, by learned potentials and a fit to DFT's volumes"}, "values": {"filled_shells": {"Am 6d": {"electrons_per_atom": 1.7, "centre_eV": -2.42, "lower_mark_eV": -4.9, "upper_mark_eV": -0.5}, "Am 5f": {"electrons_per_atom": 6.7, "centre_eV": -0.49, "lower_mark_eV": -1.0, "upper_mark_eV": -0.2}, "Pd 4d": {"electrons_per_atom": 9.3, "centre_eV": -3.1, "lower_mark_eV": -4.0, "upper_mark_eV": -2.1}, "Au 5d": {"electrons_per_atom": 9.5, "centre_eV": -5.21, "lower_mark_eV": -5.5, "upper_mark_eV": -4.0}}, "states_at_the_fermi_level_per_eV_per_atom": 0.61, "mean_states_per_eV_per_atom_in_ranges_from_the_fermi_level": {"−1.5 to 0 eV": 2.56, "−0.3 to 0 eV": 2.24, "0 to 0.3 eV": 0.63, "0 to 1.5 eV": 0.71}, "shares_at_the_fermi_level_percent": {"Am 5f": 44, "Am 6d": 32, "Pd 4d": 7, "Au 5d": 1, "the rest": 15}, "states_at_the_fermi_level_per_eV_per_atom_of_its_element": {"Am 6d": 0.39, "Am 5f": 0.54, "Pd 4d": 0.12, "Au 5d": 0.043}}, "ground_state": {"method": "r²SCAN", "program": "our DFT code", "energy_above_hull_meV_per_atom": 0, "magnetic_order": "ferromagnetic"}, "notes_on_the_results": {"notes": ["Within 1.5 eV of the Fermi level the density of states, per eV and atom and averaged over about 0.1 eV, is highest (6.59) at −0.50 eV. It stays above half of that from −0.72 to −0.23 eV. Within 1.5 eV of the Fermi level it is lowest (0.37) at −1.45 eV.", "The remaining notes are on the crystal's structure and ground state.", "Spin–orbit coupling takes the ground state's density of states at the Fermi level from 0.61 to 1.22 per eV per atom. So large a change may come from a sharp peak, and is then unreliable."]}, "run_times": {"this_property": ["Our DFT code, r²SCAN single point with density of states (8 atoms, 288 k-points, 1,440-point k-mesh for the density of states, spin-polarised): 4.0 min on 16 vCPUs (Intel Xeon)."]}}